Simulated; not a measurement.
{"title": "CF₂ inserting into the Ge–Ge back bond of (*Ge)(*GeH)₂GeH, on Ge(110), with one H on each top Ge atom", "sort": "insertion into a back bond", "process": "chemical etching, by neutral molecules or atoms in a vacuum, with no ions, light or solvent", "equation": "(*Ge)(*GeH)₂GeH + CF₂(g) → (*GeH)₂GeH–CF₂–*Ge", "notation": "A star marks an atom that is bound to the rest of the solid, a dot a dangling bond, and (g) one molecule or atom in the gas.", "surface": "Ge(110), with one H on each top Ge atom.", "molecules": ["CF₂, difluorocarbene"], "series": [{"series": "An insertion into one of a surface atom's bonds (the surface: Ge(110), with one H on each top Ge atom; the site: 1; the bond: to *Ge (a back bond); the atom's end groups: H; the atom's bonds to the solid: 3)", "what_changes": "the etchant", "here": "CF₂"}, {"series": "An insertion into one of a surface atom's bonds (the etchant: CF₂; the surface: Ge(110), with one H on each top Ge atom; the site: 1; the atom's end groups: H; the atom's bonds to the solid: 3; the kind of bond: one to the solid)", "what_changes": "the bond", "here": "to *Ge (a back bond)"}, {"series": "An insertion into one of a surface atom's bonds (the etchant: CF₂; the atom's end groups: H; the atom's bonds to the solid: 3; the kind of bond: one to the solid)", "what_changes": "the surface and its site, and where an atom has unlike bonds the one that breaks", "here": "Ge(110), with one H on each top Ge atom; site 1; (*Ge)(*GeH)₂GeH; bond to *Ge (a back bond)"}], "method": {"slab": "The slab was cut from the bulk crystal, with 5 atomic layers and an H-capped back. The lowest layer and its H are held. For this record DFT relaxed all but the 24 held atoms of the slab's 84 (Ge₆₀H₂₄), in a periodic cell of 12.00 by 11.31 Å at 90° (1.36 nm²) that is 25 Å high. The cell's sides and the held atoms' places were set beforehand, with our DFT code, another plane-wave PAW code.", "dft": "Plane-wave PAW DFT in VASP 6.6.1, with a cutoff of 500 eV, a 2×2 mesh of k-points shifted from Γ by 0.5 and 0.5 of a step, Gaussian smearing of 0.01 eV and a dipole correction. Each gas is one molecule in a box, at the same cutoff. The PAW datasets are VASP's C_GW_new, F_GW_new, Ge_GW, Ge_d and H_GW, whose projectors are applied in real space on slabs. Of an element's two, the one with the d shell as valence is for its atoms in the bonds that the search named, those that leave, those bound to N, O or F before the step, and a gas's. Structures were converged on r²SCAN+rVV10's own forces, to 0.045 eV/Å unless a doubt says otherwise, by our optimiser, in which a learned potential only chooses the next point. Each energy is then a single point from a fresh start, with its total moment held at a whole number. Where a closed shell on a slab had orbitals that polarise easily, or a narrow gap, a start with opposed moments was tried too, and a triplet if that won, if the gap was narrow or, in r²SCAN+rVV10, if one atom had filled and empty levels close together. A molecule with a small gap was tried at other total moments. Other methods began from r²SCAN+rVV10's moments, and on a slab kept an open shell's total. The lowest state is given, and that search can miss a lower one. The values in HSE06-D3(BJ), rev-vdW-DF2 and RPBE are such single points on r²SCAN+rVV10's structures, and not those methods' own minima or saddles. RPBE has no dispersion term, so can put a state that dispersion binds, as it does a large adsorbed molecule, far too high. Short launches in RPBE start each run, seed its spins, and print the charges of r²SCAN+rVV10's orbitals, which they then hold still. Their energies and forces, of which VASP can warn, aren't used. HSE06's exact exchange is on VASP's coarser grid (PRECFOCK = Fast), which by an estimate puts about 1% of such cases off by 0.02 to 0.05 eV, or over 10% of a small value.", "search": "Paths were searched with the potential PET-MAD (PET-MAD-S 1.6, learned from r²SCAN without spin), with D3(BJ) added. From 1 choice of reacting atoms it relaxed 240 poses with the bonds half made, tried to climb from 2 of them to saddles, and drove the bonds from 78 other starts, and found 2 paths, repeats included. 3 of the lowest paths were then tried in DFT. A path, or another reaction altogether, may exist. Beside those counts, a second search from 22 new starts, with another learned potential, offered DFT two further paths.", "zero_point_terms": "They are harmonic, from the vibrations of 13 atoms at and around the reacting bonds, with all the others held. DFT's are from central differences of 0.03 Å, which soften the turning of an X–H, so that a free H₂'s or HF's reads up to about 200i cm⁻¹. "}, "known_errors": ["Where 17 saddles from the same search were set against experiments, mostly for small molecules on silicon and metals, r²SCAN+rVV10's energy from the gas was off by 0.38 eV on average (70% of their mean size), and too low in 16. Against seven measured activation energies of eliminations from silanes, halodisilanes and germanes in the gas, r²SCAN+rVV10 with zero-point terms was off by 0.18 eV on average (8%), and missed our mark on the changes between like reactions (0.28 eV off, or about 100% of their mean size). On those molecules ωB97M-V (7%) and CCSD(T) (5%) met our marks. These checks, and any counts of repeated searches, are from calculations in our DFT code, another code. The quickest 26 of 28 steps that were searched afresh in both codes had the same sort of outcome, though in one a search found only a part of the path. Their r²SCAN+rVV10 barriers and other energies differed by a mean 0.018 eV (under 2%), and by at most 0.05 eV but for two reaction energies (0.13 and 0.28 eV), whose searches probably found different products. The other 2 weren't compared.", "In a random 44 steps with a whole barrier, a harder search from another seed moved that by a mean 0.04 eV (3%), and lowered no highest saddle by over 0.05 eV, but in two it found only a barrier 0.3 or 0.5 eV (5 or 48%) higher. Of eight with a partial or stray path, it lowered one by 1.05 eV (75% of those barriers' mean). Of 11 with no barrier, it gave a saddle in one. ", "Energies are electronic ones, extrapolated to no smearing, with no zero-point, thermal or entropy terms and no spin–orbit coupling. They hold for this slab and coverage, and the slab's size wasn't varied for this case."], "doubts": ["Some of these results are doubtful; see the notes after them."], "reacting_bonds": {"mechanism_searched": "The bond parts, and CF₂ bridges its two atoms.", "where_the_product's_search_began": "directly", "bonds_to_form": ["Ge49–C85", "Ge45–C85"], "bonds_to_break": ["Ge49–Ge45"]}, "outcome": "No path for this step was found, so the barrier is unknown. The search ended thus: “The path has a hump, at which no saddle was found.” The product is the lowest that a separate search with the potential found, relaxed by DFT.", "values": [{"quantity": "barrier", "definition": "No path was found.", "eV": null}, {"quantity": "adsorption energy", "definition": "The energy of the adsorbed complex less that of the reactants apart. It's negative where the gas binds, before it reacts. Only places near the reacting sites were searched.", "eV": {"r²SCAN+rVV10": -0.13, "HSE06-D3(BJ)": -0.13, "rev-vdW-DF2": -0.13, "RPBE": 0.08}, "agreement": "The slab's 3 methods with dispersion agree on the sign, and span 0.00 eV, or 0% of r²SCAN+rVV10's value. RPBE, without dispersion, has the opposite sign to r²SCAN+rVV10.", "zero_point_term_to_add_eV": {"r²SCAN+rVV10": 0.02}}, {"quantity": "reaction energy", "definition": "The energy of the surface after the step less that of the reactants apart. It's negative where the step releases energy.", "eV": {"r²SCAN+rVV10": -1.19, "HSE06-D3(BJ)": -1.0, "rev-vdW-DF2": -1.04, "RPBE": -0.2}, "agreement": "The slab's 3 methods with dispersion agree on the sign, and span 0.19 eV, or 16% of r²SCAN+rVV10's value. RPBE, without dispersion, has the same sign as r²SCAN+rVV10.", "zero_point_term_to_add_eV": {"r²SCAN+rVV10": 0.09}}], "states": {"about": "All of these are r²SCAN+rVV10's, unless a key names another method. An atom's number is its place in the cell, and a bonded neighbour is any atom within about 1.3 times the sum of the covalent radii, which at a saddle can be a mere contact. Energies count from the surface before the step, with any arriving gas far away. Stiff vibrations are the harmonic ones above 1300 cm⁻¹, of the atoms around the reacting bonds alone. A slab's gap and edges are those of the whole thin slab at its k-points, surface states and underside included, so they aren't the material's own. Those points omit Γ, so they can overstate even the slab's gap, and serve only to compare states. Where a molecule has no bound empty level, its LUMO is a state of its box. The dipole is the whole cell's, and is positive where its positive end is on top. Bader's charges are left out where their basins were doubtful, and on a slab with covalent bonds between like atoms, where their signs can mislead. Hirshfeld's are on another scale, and are usually several times smaller. ", "in_order": [{"state": "the surface before the step", "is": "a minimum", "lengths_Å": {"Ge49–Ge45": 2.43}, "stiff_vibrations_per_cm": [2040, 2063, 2066], "bonded_neighbours_Å": {"Ge45": "Ge49 2.43, Ge28 2.44, Ge37 2.45, Ge39 2.45", "Ge49": "H73 1.54, Ge55 2.43, Ge57 2.43, Ge45 2.43"}, "hirshfeld_charges_e": {"Ge45": 0.0, "Ge49": 0.06}, "gap_eV": {"r²SCAN+rVV10": 2.13, "HSE06-D3(BJ)": 2.47}, "band_edges_from_the_vacuum_eV": {"r²SCAN+rVV10": {"highest_filled": -4.97, "lowest_empty": -2.84}, "HSE06-D3(BJ)": {"highest_filled": -5.14, "lowest_empty": -2.67}}, "dipole_e_Å": 0.0}, {"state": "the arriving gas", "is": "a molecule of CF₂", "bonded_neighbours_Å": {"C85": "F87 1.31, F86 1.31"}, "hirshfeld_charges_e": {"C85": 0.11}, "homo_lumo_gap_eV": {"r²SCAN+rVV10": 4.25, "HSE06-D3(BJ)": 5.7}}, {"state": "the adsorbed complex", "is": "a minimum off the path, the lowest that was found with the gas whole, which may lie at another site", "energy_eV": -0.13, "lengths_Å": {"C85–H80": 2.55, "C85–Ge56": 3.74}, "stiff_vibrations_per_cm": [2051, 2059, 2063], "bonded_neighbours_Å": {"Ge56": "H80 1.55, Ge54 2.43, Ge50 2.44, Ge37 2.44", "H80": "Ge56 1.55", "C85": "F87 1.31, F86 1.31"}, "hirshfeld_charges_e": {"Ge56": 0.05, "H80": -0.07, "C85": 0.14}, "gap_eV": {"r²SCAN+rVV10": 1.55, "HSE06-D3(BJ)": 2.21}, "dipole_e_Å": 0.05}, {"state": "the surface after the step", "is": "a minimum", "energy_eV": -1.19, "lengths_Å": {"Ge49–C85": 1.98, "Ge45–C85": 2.07, "Ge49–Ge45": 3.64}, "stiff_vibrations_per_cm": [2065, 2085, 2087], "bonded_neighbours_Å": {"Ge45": "C85 2.07, Ge39 2.45, Ge37 2.45, Ge28 2.49", "Ge49": "H73 1.54, C85 1.98, Ge57 2.41, Ge55 2.41", "C85": "F87 1.39, F86 1.39, Ge49 1.98, Ge45 2.07"}, "hirshfeld_charges_e": {"Ge45": 0.06, "Ge49": 0.12, "C85": 0.03}, "gap_eV": {"r²SCAN+rVV10": 2.12, "HSE06-D3(BJ)": 2.47}, "band_edges_from_the_vacuum_eV": {"r²SCAN+rVV10": {"highest_filled": -5.07, "lowest_empty": -2.95}, "HSE06-D3(BJ)": {"highest_filled": -5.25, "lowest_empty": -2.77}}, "dipole_e_Å": -0.08}]}, "structures": {"about": "Positions in Å of the reacting groups and the atoms that hold them, with the vacuum along +z. The minima and saddles are r²SCAN+rVV10's. The slab is periodic in its plane, so two bonded atoms may be printed a cell apart.", "the surface before the step": "Ge28 5.99 1.41 11.23; Ge37 4.00 -1.42 13.24; Ge39 8.00 -1.41 13.24; Ge45 5.99 0.00 13.23; Ge49 5.99 1.42 15.20; Ge55 4.00 2.81 15.21; Ge57 7.99 2.81 15.21; H73 6.00 0.52 16.45", "the surface after the step": "Ge28 6.00 1.40 11.32; Ge37 3.98 -1.49 13.27; Ge39 8.02 -1.49 13.27; Ge45 6.00 -0.11 13.30; Ge49 6.00 2.34 15.99; Ge55 3.84 3.15 15.28; Ge57 8.16 3.15 15.28; H73 6.00 2.09 17.51; C85 6.00 0.50 15.28; F86 7.11 -0.13 15.85; F87 4.91 -0.13 15.86"}, "notes_on_the_results": {"doubts": ["One of the potential's lowest adsorbed complexes reacted as DFT relaxed it, by this step or another, so there may be a way with no barrier."]}, "run_times": ["search for the step's paths with the learned potential PET-MAD and D3(BJ), 2 runs (87 atoms): 5,187 to 8,908 s each on 16 vCPUs (AMD EPYC, Intel Xeon).", "starts for a second search with the learned potential PET-MAD and D3(BJ), 2 runs (87 atoms): 95 to 139 s each on 8 vCPUs (AMD EPYC).", "searches for saddles and their ends with a learned potential, and not DFT, 2 runs (87 atoms): 52 to 91 s each on one shared H100.", "single points on a second search's paths with the learned potential PET-MAD and D3(BJ), 2 runs (87 atoms): 40 to 54 s each on 4 vCPUs (AMD EPYC).", "r²SCAN+rVV10 relaxation in VASP, with the learned potential PET-MAD choosing the steps, 12 runs (84 to 87 atoms): 398 to 5,172 s each on 32 vCPUs (AMD EPYC, Intel Xeon).", "r²SCAN+rVV10 single point in VASP, after a rough start in RPBE, 12 runs (84 to 87 atoms): 294 to 5,195 s each on 32 vCPUs (AMD EPYC, Intel Xeon).", "r²SCAN+rVV10 relaxation of a molecule in VASP, with the learned potential PET-MAD choosing the steps (3 atoms): 310 s on 8 vCPUs (AMD EPYC).", "r²SCAN+rVV10 single point of a molecule in VASP, after a rough start in RPBE (3 atoms): 97 s on 8 vCPUs (AMD EPYC).", "r²SCAN+rVV10 search for saddles and their ends in VASP, with the learned potential PET-MAD choosing the steps, 2 runs (87 atoms): 43,517 to 58,812 s each on 32 vCPUs (AMD EPYC, Intel Xeon).", "search for the lowest product with the learned potential PET-MAD and D3(BJ) (87 atoms): 136 s on 16 vCPUs (Intel Xeon).", "rev-vdW-DF2 single point of a molecule in VASP, after a rough start in RPBE (3 atoms): 81 s on 8 vCPUs (AMD EPYC).", "RPBE single point of a molecule in VASP, after a rough start in RPBE (3 atoms): 53 s on 8 vCPUs (AMD EPYC).", "HSE06-D3(BJ) single point of a molecule in VASP, after a rough start in RPBE (3 atoms): 32 s on 8 vCPUs (AMD EPYC).", "rev-vdW-DF2 single point in VASP, after a rough start in RPBE, 4 runs (84 to 87 atoms): 246 to 279 s each on 16 vCPUs (AMD EPYC, Intel Xeon).", "RPBE single point in VASP, after a rough start in RPBE, 4 runs (84 to 87 atoms): 193 to 242 s each on 16 vCPUs (AMD EPYC, Intel Xeon).", "HSE06-D3(BJ) single point in VASP, after a rough start in RPBE, 4 runs (84 to 87 atoms): 886 to 1,298 s each on 32 vCPUs (AMD EPYC, Intel Xeon).", "r²SCAN+rVV10 force constants by finite differences in VASP, 4 runs (84 to 87 atoms): 5,778 to 7,909 s each on 32 vCPUs (AMD EPYC, Intel Xeon).", "r²SCAN+rVV10 force constants by finite differences in VASP (3 atoms): 523 s on 8 vCPUs (AMD EPYC)."]}